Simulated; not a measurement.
{"formula": "NiRu4Ir4", "space_group": "I4/mmm", "property": "Mössbauer parameters", "of": {"nucleus": "193Ir"}, "method": {"name": "r²SCAN", "program": "dft", "known_error": "These runs use's own PAW data, which differ from the ground state's."}, "notes": ["Spin–orbit coupling is left out, which can move the gradients at and beside Ir. In our tests it moved some heavy elements' by next to nothing, and Bi's in Bi₂Se₃ by over half."], "values": {"sites": {"Ir": {"isomer_shift_mm_per_s": 0.71, "quadrupole_splitting_mm_per_s": 0.67, "Vzz_1e21_V_per_m2": 4.31, "asymmetry": 0.25, "Vzz_axis": "along c"}}}, "structure": {"cell": {"a": 8.04, "c": 3.774}, "sites": [["Ni", "2a", 0, 0, 0], ["Ru", "8i", 0.3391, 0, 0], ["Ir", "8h", 0.3325, 0.3325, 0]], "relaxed_in": "r²SCAN", "starting_structure": "a calculated one from the Alexandria database"}, "ground_state": {"method": "r²SCAN", "program": "dft", "energy_above_hull_meV_per_atom": 47, "magnetic_order": "none"}, "notes_on_the_results": {"notes": ["The parameters are for atoms at rest. Velocities are for the γ ray of 73 keV. The splitting has the sign of eQVzz, for the ground level's tabulated quadrupole moment Q of +751 mb (Stone, IAEA, INDC(NDS)-0833, 2021).", "By Löwdin's projections in the DFT code, Ir's d orbitals hold 7.84 electrons, and dxy + dx²−y² − (dxz + dyz)/2 − dz² is −0.01, with z along the axis of Vzz. These counts move charge from anions to cations, so they compare only between sites with like neighbours, and to about 0.03 electron. A positive imbalance makes Vzz more positive, but uneven p orbitals, which aren't counted, often outweigh it.", "The isomer shift is against Ir metal, from the density at the nucleus by a straight line that is fitted to the measured shifts of 7 sites. So few sites make the known error itself unsure, and five of them are complex ions, which we calculated in salts of our own choice."]}, "run_times": {"this_property": ["r²SCAN single point with electric field gradients (9 atoms, 3,000 k-points): 46 s on 4 vCPUs (Intel Xeon).", "r²SCAN single point with electric field gradients on a coarser k-mesh as a check (9 atoms, 1,536 k-points): 27 s on 4 vCPUs (Intel Xeon).", "r²SCAN single point (9 atoms, 648 k-points): 44 s on 4 vCPUs (Intel Xeon).", "Together these used 7.8 vCPU-minutes."]}}